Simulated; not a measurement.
{"formula": "Ag2CuMgF6", "space_group": "P2_1/c", "property": "refractive index and optical absorption", "method": {"name": "r²SCAN by independent particles, moved to HSE06's gap, without excitons, local fields, phonons or spin–orbit coupling", "program": "dft", "known_error": "We have no test on magnets, and in our tests on 54 other crystals with direct gaps over 1.2 eV, it missed the refractive index measured below the gap by 3% on average."}, "notes": ["The onsets share the error of HSE06's gap. In our tests on 44 magnetic insulators of 3d metals, HSE06 missed the measured gap, mostly an edge of absorption, by 0.7 eV on average, and was usually too wide.", "Coordinates of k are in the reciprocal axes of the conventional cell.", "The remaining notes are on the crystal's structure and ground state.", "r²SCAN can choose the wrong magnetic order, or give one to a crystal that really has none."], "caution": "Some of these results are doubtful; see the notes after them.", "structure": {"cell": {"a": 5.639, "b": 5.658, "c": 9.414, "beta": 126.23}, "sites": [["Ag", "4e", 0.2569, 0.0283, 0.7504], ["Cu", "2a", 0, 0, 0], ["Mg", "2d", 0.5, 0, 0.5], ["F", "4e", 0.1702, 0.011, 0.2428], ["F", "4e", 0.2635, 0.7103, 0.0386], ["F", "4e", 0.3282, 0.2238, 0.0366]], "relaxed_in": "r²SCAN", "starting_structure": "a calculated one from the Alexandria database"}, "values": {"refractive_index_at_long_wavelengths": 1.59, "electronic_permittivity": 2.52, "refractive_index_at_589_nm": 1.6, "refractive_index_at_589_nm_by_polarisation": {"along b": 1.59, "at 21° from a": 1.59, "at 16° from c": 1.62}, "birefringence_at_long_wavelengths": 0.024, "birefringence_at_589_nm": 0.026, "abbe_number": 61, "onset_of_direct_absorption_at_1_per_μm_eV": 4.39, "onset_above_band_gap_eV": 0.48, "onset_of_direct_absorption_at_10_per_μm_eV": 7.15, "direct_absorption_at_589_nm_per_μm": 0, "efficiency_of_an_ideal_solar_cell_0.5_μm_thick_by_direct_absorption_percent": 0.0}, "ground_state": {"method": "r²SCAN", "program": "dft", "energy_above_hull_meV_per_atom": 20, "magnetic_order": "antiferromagnetic", "kind_of_order_is_decided_in_this_method": false}, "notes_on_the_results": {"notes": ["Every transition is moved up by 2.77 eV, which makes the least direct gap 3.91 eV, as in HSE06. That is also its band gap.", "The transition across r²SCAN's least direct gap, at the zone-boundary point k = (0, 0, 0.5), is forbidden or nearly so: its Kane energy 2|p|²/m is under 0.01 eV. No transition at that point up to 3.0 eV higher has a mean Kane energy of 1 eV.", "Direct absorption that is under 1 per μm, but can still matter in a thick piece, begins at the least direct gap of 3.91 eV.", "The polarisations' onsets lie close together: their spread, from where one reaches 1 per μm to where all do, is 0.05 eV.", "Up to 11 eV, the mean ε₂, smoothed by 0.1 eV, has peaks of 0.30 at 4.5 eV, 0.95 at 7.5 eV and 1.4 at 9.3 eV.", "The shift exceeds the gap that it corrects, so the strength of the absorption near the edge is uncertain. Where that absorption is strong, the index is uncertain too, even at long wavelengths. In a magnet one shift for all transitions is crude, and those within an ion's own shell, which colour many such crystals, are missing.", "The remaining notes are on the crystal's structure and ground state.", "The magnetic order is undecided, since the lowest states are too close to rank with confidence.", "The gap depends on the order: in r²SCAN and on the same k-points, another state, with a net moment of 1.0 μB per formula unit, has a gap that is 0.14 eV narrower.", "Without a U, the gap in r²SCAN of a compound with moments on an open d shell can be several times too narrow."]}, "run_times": {"this_property": ["HSE06 single point with band energies (20 atoms, 36 k-points, bands at 7 k-points, spin-polarised): 67 s on 16 vCPUs (AMD EPYC).", "r²SCAN single point with independent-particle optics (20 atoms, 150 k-points, 75-point k-mesh for the optics, 164 bands, k·p interpolation between the k-points, spin-polarised): 68 s on 16 vCPUs (AMD EPYC).", "r²SCAN single point with independent-particle optics (20 atoms, 150 k-points, 1 k-point for the optics, 26 empty bands, spin-polarised): 67 s on 16 vCPUs (AMD EPYC).", "Together these used 54 vCPU-minutes."]}}